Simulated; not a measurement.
{"formula": "YIn2Bi", "space_group": "P4/mmm", "property": "Bader charges", "method": {"name": "r²SCAN+rVV10, with Bader's analysis of the density", "program": "our DFT code", "known_error": "In our tests on over 100 crystals, our DFT code's and VASP's mean charges of an element differed by 0.01 e in the median, and by about 0.3 e at most, in perchlorates, where our DFT code's match a calculation with all the electrons."}, "notes": ["A Bader charge is not an oxidation state: in a salt it's usually smaller, and in an alloy it also counts how the atoms share the space.", "Our own script averages the atoms' charges, and gives any maximum of the density on a bond between two like atoms of a non-metal or metalloid to those atoms.", "Electrons between the atoms, as in an electride, count as an atom's unless the density has a maximum there.", "The values leave out spin–orbit coupling."], "values": {"mean_charges_e": {"Y": 1.53, "In": -0.36, "Bi": -0.81}, "mean_basin_volumes_Å3": {"Y": 17.7, "In": 27.2, "Bi": 33.0}}, "structure": {"cell": {"a": 4.653, "c": 4.849}, "sites": [["Y", "1a", 0, 0, 0], ["In", "2e", 0, 0.5, 0.5], ["Bi", "1c", 0.5, 0.5, 0]], "relaxed_in": "r²SCAN+rVV10", "starting_structure": "a calculated one from the Alexandria database"}, "ground_state": {"method": "r²SCAN+rVV10", "program": "our DFT code", "energy_above_hull_meV_per_atom": 95, "magnetic_order": "none"}, "run_times": {"this_property": ["Our DFT code, r²SCAN+rVV10 single point with Bader charges (4 atoms, 2,016 k-points): 19 s on 4 vCPUs (AMD EPYC)."]}}